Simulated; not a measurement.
{"formula": "Sr4Pd3Pt", "space_group": "Pmm2", "property": "plasma frequency and Fermi velocity", "method": {"name": "r²SCAN", "program": "The DFT code and BoltzTraP2 26.3.1", "known_error": "In our tests on 28 metals, its plasma frequencies missed the measured ones by 13% in the median and were mostly too high, most of all in the magnets Fe and FeSn, at 1.7 and 2.6 times the measured."}, "notes": ["BoltzTraP2 interpolated the bands from 7678 irreducible k-points. The sums over the Fermi surface are at 300 K, without spin–orbit coupling. The plasma frequency is Drude's, unscreened. All electrons are taken to have one mean free path λ, which isn't calculated. Correlations that make electrons heavier are left out."], "structure": {"cell": {"a": 4.233, "b": 4.521, "c": 11.246}, "sites": [["Sr", "1a", 0, 0, 0], ["Sr", "1b", 0, 0.5, 0.2748], ["Sr", "1c", 0.5, 0, 0.4998], ["Sr", "1d", 0.5, 0.5, 0.7825], ["Pd", "1a", 0, 0, 0.7099], ["Pd", "1b", 0, 0.5, 0.5694], ["Pd", "1c", 0.5, 0, 0.2105], ["Pt", "1d", 0.5, 0.5, 0.0661]], "relaxed_in": "r²SCAN", "starting_structure": "a calculated one from the Alexandria database"}, "values": {"plasma_frequency_eV": 1.67, "rms_fermi_velocity_1e5_m_per_s": 3.61, "resistivity_times_mean_free_path_1e-16_ohm_m2": 75.6, "lowest_plasma_frequency_eV": 1.38, "highest_plasma_frequency_eV": 2.0, "resistivity_times_mean_free_path_along_best_axis_1e-16_ohm_m2": 51.4, "resistivity_times_mean_free_path_along_worst_axis_1e-16_ohm_m2": 124}, "ground_state": {"method": "r²SCAN", "program": "dft", "energy_above_hull_meV_per_atom": 5, "magnetic_order": "none"}, "notes_on_the_results": {"notes": ["The plasma frequency is 2.00 eV along b, 1.56 along c and 1.38 along a, with a root mean square of 1.67. On their own k-mesh, these sums have 0.22 states per eV and atom at the Fermi level.", "The resistivity times λ is 51.4 × 10⁻¹⁶ Ω m² along b, 82.5 along c and 124 along a, with a harmonic mean of 75.6."]}, "run_times": {"this_property": ["r²SCAN single point with band energies (8 atoms, 210 k-points, bands at 72 k-points): 31 s on 4 vCPUs (AMD EPYC).", "r²SCAN single point with band energies, 16 runs (8 atoms, 210 k-points): from 14 s (bands at 180 k-points) to 49 s (bands at 1,279 k-points) on 16 vCPUs (AMD EPYC), summing to 9.1 min.", "BoltzTraP2, band interpolation and Boltzmann transport, 5 runs (8 atoms, 4 bands): from 4 s (72 irreducible k-points) to 62 s (2,880 irreducible k-points) on 4 vCPUs (AMD EPYC), summing to 84 s.", "BoltzTraP2, band interpolation and Boltzmann transport (8 atoms, 4 bands, 7,678 irreducible k-points): 2.7 min on 32 vCPUs (AMD EPYC).", "Together these used 4.0 vCPU-hours."]}}